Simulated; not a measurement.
{"title": "A matched pair for the selective deposition of Ru: Ru(tmm)(CO)₃, with no inhibitor, on Cu(111) and on SiOCH", "precursor": "Ru(tmm)(CO)₃ [tricarbonyl(trimethylenemethane)ruthenium]", "co-reactant": "H₂ [hydrogen]", "series": ["Selective deposition: each precursor, with no inhibitor, on two surfaces. The first is bare Cu(111), and the second is methylated amorphous SiO₂ (a model of SiOCH), with 2.8 Si–CH₃ and 1.4 OH per nm²"], "method": "Plane-wave PAW DFT, on periodic slabs. Learned potentials quenched any glass and proposed the poses and paths, and r²SCAN+rVV10 refined the lowest, so it gives the structures, bond lengths and charges. The other functionals' energies are single points on those structures, with hybrids only where the slab has a gap. A lower pose or path may exist, and only a few sorts of first reaction were searched.", "known_errors": "Such calculations failed our test of whether they predict a measured selectivity. A kinetic rule, which we fixed beforehand, turned their energies into a call of growth on one surface, on the other, or with no selectivity. It was right for 22 of 50 published cases (44%), where always saying “no selectivity” is right for 25. Of the 25 selective cases it got 6 and had 3 backwards, and it called 9 of the other 25 selective. Where all the functionals agreed it was right for 19 of 38. On 24 further cases it got 11, as does that same guess. This tests the slabs, the energies and that rule together, and says nothing of any one energy's accuracy. The simpler comparisons of rates that are given here weren't tested themselves, and neither they nor the methods' agreement should be read as a forecast of whether or where a film grows. Each surface is one small, ideal patch, which is taken to stay as it is. A rate is that of the most reactive site that was found, however scarce, so a face with few such sites can seem as reactive as one with many. Steps, grain boundaries, dirt, later reactions, the precursor's decomposition in the gas and the growth of nuclei are left out, so a ratio of first steps' rates isn't a film's selectivity. This method's transition states missed our check against measurements: r²SCAN+rVV10 put 18 of 19, mostly of small molecules on silicon and metals, lower against the gas than experiments do, and was off by 0.38 eV on average (76% of their mean size, or 3.7 decades in a rate at 250 °C), and rev-vdW-DF2 by 0.30 eV (59%). A second check judged r²SCAN+rVV10's mean errors by pass marks that we fixed beforehand. Its measurements are mostly of small molecules, and its desorptions mostly of weakly bound ones, near 200 K. The 55 free-energy barriers to desorption from metals were 22% off, mostly too high, which passes, but is no better than guessing one value for all (rev-vdW-DF2 was 30% off, mostly too low, and misses). Without Au and Ag r²SCAN+rVV10's error is 32%, which would miss. The 31 on bare oxides and graphite were 18% off, which passes (rev-vdW-DF2 was 29% off, and misses). The 20 prefactors of desorption were 1.5 decades off, mostly too high, which only just passes, but is no better than guessing one value for all. The 16 free-energy barriers to a first reaction on metals were 26% off, mostly too low, which misses (rev-vdW-DF2 was 26% off, mostly too low, and misses). The 14 free-energy barriers to a layer's decomposition on metals were 51% off, mostly too high, which misses, and is no better than guessing one value for all (rev-vdW-DF2 was 50% off, and misses). The worst was four times too high, in a perfect layer that left its fragments no free site, and 3 more layers gave no value. The 10 chances that a precursor reacts at a collision were 4.2 decades off, too high in 8, which misses, and is no better than guessing one value for all (rev-vdW-DF2 was 4.0 decades off, too high in 8, and misses). About half of those references are our estimates from the dose that saturates a face, whereas the calculation is for its best site. The 12 chances that H₂ or CH₄ reacts at a collision with a metal were 1.6 decades off, too high in 12, which passes (rev-vdW-DF2 was 1.0 decades off, too high in 10, and passes). The 43 full layers' densities were 27% off, which misses. On metals the outcome was right for 42 of 43 molecules that react on heating, and 18 of 27 that leave whole, which misses. Another 5 of its slowest cases hadn't ended. No rate was checked for a precursor of Mo, Ru or Hf, on a native oxide, or for any precursor on a layer. The SiOCH slab may not be in its lowest form. ", "definitions": "Energies are electronic ones, in eV, with no zero-point term. A binding energy, a top and a reaction energy count from the surface and the molecule apart, and are negative where they lie lower. A reaction's top is its highest saddle, or what stands in for one, and its products may lie higher still. Its barrier is that top above the whole molecule's bound state, as it's given. No barrier was searched between that state and the gas or a path's start, so the desorption barrier is taken as the binding's size. A reaction's values are those of the site where its path was followed, and its product may lie lower at another. A table of the fastest reaction's rates takes each method's own fastest at each temperature. A star marks what is bound to the surface, and ·H a molecule or ligand that has taken up a hydrogen.", "rates": {"about": "Rates are by transition-state theory, from each named method's energies on r²SCAN+rVV10's structures, with a value for each temperature. The spread is the range of the methods' logarithms. rev-vdW-DF2 and optB88-vdW are close kin, so their agreement shows little. Gases are ideal, with their translation, rigid rotation, symmetry number and spin. Calculated vibrations are r²SCAN+rVV10's harmonic ones, of the whole molecule and of the surface's light atoms that it engages. A small imaginary one counts as real, and any under 50 cm⁻¹ is raised to that. Estimated vibrations come from a rule of ours, which turns a gas's rigid motions into soft vibrations and is fitted to calculated ones, so their prefactors are only typical ones. On 919 calculated states, most of them outside that fit, it misses the free energy's thermal part by 12% on average (about 13-fold in a rate at 280 °C), and by far more with bulky ligands, so it's shifted to match a like calculated state where there is one. Where H₂ meets a precursor's fragment, the estimate for a top or an added product is instead the median of the like calculated ones, which misses those by 7% on average. Every site is taken to cover 0.2 nm², to match the calculated one, to ignore its neighbours and to trap each molecule that strikes it while it's empty. Desorption follows from that by detailed balance. “At once” marks a constant over kT/h, about 10¹³ s⁻¹, where this theory fails and no spread is given. A reaction's rate is how fast an unreacted site is converted for good, if that were its only reaction. A product can fall back until its by-product leaves, or until a further step uses it up, which is assumed to take a second. Only the time that a site spends unreacted is counted, unless a reaction's note says otherwise, so a rate can exceed that step's. An H atom that splits off an arriving molecule on a metal is assumed not to return. The rate includes the wait for a molecule, so it can't exceed the collisions, and methods that all reach that limit may still differ on the barrier. Tunnelling, other conformers and a weakly bound molecule's free gliding are left out, so the spread isn't the whole error. These are single steps on an ideal face, and not rates of growth.", "celsius": [150, 250, 350], "pressures_Pa": {"precursor": 10, "co-reactant": 100}}, "surfaces": {"Cu(111)": {"is": "bare Cu(111)", "work_function_eV": {"r²SCAN+rVV10": 4.93}}, "SiOCH": {"is": "methylated amorphous SiO₂ (a model of SiOCH), with 2.8 Si–CH₃ and 1.4 OH per nm²", "note": "This is one patch of 1.5 nm² of one glass, whose sites differ from each other and from other patches'. It has strained small rings, and hollows about 5 Å deep. Its methyls are all on top, where a real low-k film also has them inside, and often pores.", "slab's_band_edges_from_the_vacuum_eV": {"r²SCAN+rVV10": {"highest_filled": -7.73, "lowest_empty": -1.43}, "HSE06-D3(BJ)": {"highest_filled": -8.57, "lowest_empty": -1.24}}}}, "precursor_on_the_clean_surfaces": {"Cu(111)": {"cell": "0.88 nm², 64 atoms before the gas, 4×4 k-points and 540 eV", "doubts": ["Some of these results are doubtful; see the notes after them."], "whole_molecule": {"held_by": "3 bonds between its C and the face's Cu and 3 bonds between its Ru and the face's Cu", "shortest_distances_Å": {"its C to the face's Cu": 1.97, "its Ru to the face's Cu": 2.8}, "its_most_stretched_bond": "Ru–C, by 7%", "bader_charge_of_the_bound_molecule_e": -0.49, "binding_energy_eV": {"r²SCAN+rVV10": -0.74, "rev-vdW-DF2": -0.19, "optB88-vdW": -0.2, "spread": "0.55 eV (74%)"}, "vibrations": "calculated", "desorption": {"log10_prefactor_per_second_at_250_C": 18.4, "log10_rate_constant_per_second": {"r²SCAN+rVV10": [10.4, 11.9, 12.9], "rev-vdW-DF2": ["at once", "at once", "at once"], "optB88-vdW": ["at once", "at once", "at once"]}}}, "fastest_reaction_by_r²SCAN+rVV10_at_250_C": {"equation": "Ru(tmm)(CO)₃ → Ru(tmm)(CO)₂* + CO*", "doubts": ["Its top is the highest structure on the lowest way through all that DFT's search calculated, and may be no true saddle.", "Some of these results are doubtful; see the notes after them."], "sort": "scission of its Ru–CO bond", "lengths_at_its_top_Å": {"Ru–C, parting": 2.1}, "bader_charge_of_the_gas's_atoms_at_its_end_e": -0.65, "barrier_eV": {"r²SCAN+rVV10": 0.12, "rev-vdW-DF2": 0.14, "optB88-vdW": 0.16, "spread": "0.04 eV (33%)"}, "top_eV": {"r²SCAN+rVV10": -0.62, "rev-vdW-DF2": -0.05, "optB88-vdW": -0.04, "spread": "0.58 eV (94%)"}, "reaction_energy_eV": {"r²SCAN+rVV10": -1.67, "rev-vdW-DF2": -1.08, "optB88-vdW": -1.12, "spread": "0.59 eV (35%)"}, "vibrations": "calculated", "log10_prefactor_per_second_at_250_C": 13.4, "notes_on_the_results": {"doubts": ["An approximate top stands in for its transition state, so its rate is rough. By r²SCAN+rVV10 at 250 °C its product mostly falls back, so its rate rests on the assumed further step, and would be higher if that is quicker, as when its parts move apart on the metal or one of them desorbs."]}}, "other_reactions": [{"equation": "Ru(tmm)(CO)₃ → Ru(CO)₃* + tmm*", "doubts": ["Some of these results are doubtful; see the notes after them."], "r²SCAN+rVV10": {"top_eV": -0.54, "reaction_energy_eV": -1.66}, "notes_on_the_results": {"doubts": ["At 250 °C its product mostly falls back.", "One of its bonds parts where no saddle was located, so its saddle is that of another stage.", "Its saddle is very loose, or another motion's.", "On its path the molecule comes near its periodic image, so the values include that contact."]}}, {"equation": "Ru(tmm)(CO)₃ → C₇H₅O₃Ru* + H*, by C–H scission", "r²SCAN+rVV10": {"top_eV": -0.05, "reaction_energy_eV": -0.54}}], "notes_on_the_results": {"doubts": ["The lowest pose, at -1.38 eV in r²SCAN+rVV10, has one of the molecule's own bonds open. It isn't taken as the bound molecule, as a reaction's path opens such a bond on its way. That can be easy, and a molecule that settles in that pose is held more firmly, and may face higher barriers, than is given."]}}, "SiOCH": {"cell": "1.45 nm², 109 atoms before the gas, 1×1 k-points and 540 eV", "whole_molecule": {"held_by": "1 hydrogen bond between its O and the face's H", "shortest_distances_Å": {"its O to the face's H": 2.1}, "bader_charge_of_the_bound_molecule_e": 0.0, "binding_energy_eV": {"r²SCAN+rVV10": -0.62, "rev-vdW-DF2": -0.55, "optB88-vdW": -0.78, "HSE06-D3(BJ)": -0.7, "ωB97M-V": -0.64, "spread": "0.23 eV (37%)"}, "vibrations": "calculated", "desorption": {"log10_prefactor_per_second_at_250_C": 17.4, "log10_rate_constant_per_second": {"r²SCAN+rVV10": [11.4, 12.6, "at once"], "rev-vdW-DF2": [12.3, "at once", "at once"], "optB88-vdW": [9.5, 11.0, 12.0], "HSE06-D3(BJ)": [10.5, 11.8, 12.7], "ωB97M-V": [11.2, 12.4, "at once"], "spread": [2.8, null, null]}}}, "fastest_reaction_by_r²SCAN+rVV10_at_250_C": {"equation": "O–H* + Ru(tmm)(CO)₃ → O–Ru(CO)₃(tmm·H)*", "doubts": ["Some of these results are doubtful; see the notes after them."], "sort": "addition of the face's O–H to its tmm ligand and its Ru", "lengths_at_its_top_Å": {"O–H, parting": 0.99, "H–C, forming": 1.87, "Ru–O, forming": 2.7}, "bader_charge_of_the_gas's_atoms_at_its_end_e": 0.73, "barrier_eV": {"r²SCAN+rVV10": 1.07, "rev-vdW-DF2": 1.01, "optB88-vdW": 1.0, "HSE06-D3(BJ)": 1.14, "ωB97M-V": 1.27, "spread": "0.27 eV (25%)"}, "top_eV": {"r²SCAN+rVV10": 0.46, "rev-vdW-DF2": 0.47, "optB88-vdW": 0.22, "HSE06-D3(BJ)": 0.44, "ωB97M-V": 0.63, "spread": "0.41 eV (89%)"}, "reaction_energy_eV": {"r²SCAN+rVV10": -0.94, "rev-vdW-DF2": -0.77, "optB88-vdW": -1.09, "HSE06-D3(BJ)": -0.95, "ωB97M-V": -1.05, "spread": "0.32 eV (34%)"}, "vibrations": "calculated", "log10_prefactor_per_second_at_250_C": 13.0, "notes_on_the_results": {"doubts": ["By r²SCAN+rVV10 at 250 °C its product mostly falls back, so its rate rests on the assumed further step, and would be higher if that is quicker.", "Its saddle is very loose, or another motion's.", "Its reaction energy is that of a lower form of the product, to which no way was calculated."]}}, "other_reactions": [{"equation": "Ru(tmm)(CO)₃ → Ru(tmm)(CO)₂* + CO", "r²SCAN+rVV10": {"top_eV": 1.2, "reaction_energy_with_the_by_product_in_the_gas_eV": 1.17}}]}}, "co_reactant_on_the_clean_surface": {"Cu(111)": {"cell": "0.88 nm², 64 atoms before the gas, 4×4 k-points and 510 eV", "whole_molecule": {"held_by": "no bond or hydrogen bond, going by distances", "shortest_distances_Å": {"its H to the face's Cu": 2.99}, "bader_charge_of_the_bound_molecule_e": -0.01, "binding_energy_eV": {"r²SCAN+rVV10": -0.04, "rev-vdW-DF2": -0.04, "optB88-vdW": -0.06, "spread": "0.02 eV"}, "vibrations": "calculated", "desorption": {"log10_prefactor_per_second_at_250_C": 11.4, "log10_rate_constant_per_second": {"r²SCAN+rVV10": [11.9, 11.8, 11.7], "rev-vdW-DF2": [12.0, 11.9, 11.8], "optB88-vdW": [11.8, 11.7, 11.6], "spread": [0.2, 0.2, 0.2]}}}, "fastest_reaction_by_r²SCAN+rVV10_at_250_C": {"equation": "H₂ → H* + H*", "doubts": ["Some of these results are doubtful; see the notes after them."], "sort": "scission of its H–H bond", "lengths_at_its_top_Å": {"H–H, parting": 0.91}, "bader_charge_of_the_gas's_atoms_at_its_end_e": -0.6, "barrier_eV": {"r²SCAN+rVV10": 0.37, "rev-vdW-DF2": 0.57, "optB88-vdW": 0.68, "spread": "0.31 eV (84%)"}, "top_eV": {"r²SCAN+rVV10": 0.33, "rev-vdW-DF2": 0.53, "optB88-vdW": 0.62, "spread": "0.29 eV (88%)"}, "reaction_energy_eV": {"r²SCAN+rVV10": -0.73, "rev-vdW-DF2": -0.38, "optB88-vdW": -0.28, "spread": "0.45 eV (62%)"}, "vibrations": "calculated", "log10_prefactor_per_second_at_250_C": 9.6, "notes_on_the_results": {"doubts": ["By r²SCAN+rVV10 at 250 °C its H could return within a second, so its rate holds only if that H is carried off.", "Its reaction energy is that of a lower form of the product, to which no way was calculated."]}}, "log10_rate_of_the_fastest_reaction_per_site_per_second": {"r²SCAN+rVV10": [0.7, 1.4, 1.8], "rev-vdW-DF2": [-1.7, -0.6, 0.2], "optB88-vdW": [-2.8, -1.5, -0.6], "spread": [3.5, 2.9, 2.4]}}}, "co_reactant_on_what_the_precursor_leaves_at_250_C": {"SiOCH": {"the_fragment": "It's the product of O–H* + Ru(tmm)(CO)₃ → O–Ru(CO)₃(tmm·H)*. The fragment is taken as given. By r²SCAN+rVV10 at 250 °C and 10 Pa it forms at 10^-5.6 s⁻¹ for each site, and falls back at 10^0.4 s⁻¹. That first reaction has doubts of its own. ·H₂ marks a ligand that has taken up two hydrogens. An atom that is called the face's may be the fragment's.", "cell": "1.45 nm², 126 atoms before the gas, 1×1 k-points and 540 eV", "whole_molecule": {"held_by": "no bond or hydrogen bond, going by distances", "shortest_distances_Å": {"its H to the face's O": 2.69}, "bader_charge_of_the_bound_molecule_e": 0.0, "binding_energy_eV": {"r²SCAN+rVV10": -0.07, "rev-vdW-DF2": -0.09, "optB88-vdW": -0.09, "HSE06-D3(BJ)": -0.07, "ωB97M-V": -0.04, "spread": "0.05 eV"}, "vibrations": "calculated", "desorption": {"log10_prefactor_per_second_at_250_C": 12.5, "log10_rate_constant_per_second": {"r²SCAN+rVV10": [12.8, 12.8, 12.7], "rev-vdW-DF2": [12.5, 12.5, 12.5], "optB88-vdW": [12.5, 12.5, 12.5], "HSE06-D3(BJ)": [12.8, 12.8, 12.7], "ωB97M-V": ["at once", 13.0, 12.9], "spread": [null, 0.5, 0.4]}}}, "fastest_reaction_by_r²SCAN+rVV10_at_250_C": {"equation": "Ru(CO)₃(tmm·H)* + H₂ → RuH(CO)₃* + tmm·H₂", "sort": "transfer of its hydrogen to the fragment's tmm·H", "lengths_at_its_top_Å": {"H–H, parting": 0.99, "H–C, forming": 1.51, "Ru–H, forming": 1.78}, "barrier_eV": {"r²SCAN+rVV10": 1.25, "rev-vdW-DF2": 1.27, "optB88-vdW": 1.26, "HSE06-D3(BJ)": 1.23, "ωB97M-V": 1.5, "spread": "0.27 eV (22%)"}, "top_eV": {"r²SCAN+rVV10": 1.18, "rev-vdW-DF2": 1.18, "optB88-vdW": 1.17, "HSE06-D3(BJ)": 1.16, "ωB97M-V": 1.46, "spread": "0.30 eV (25%)"}, "reaction_energy_with_the_by_product_in_the_gas_eV": {"r²SCAN+rVV10": 0.88, "rev-vdW-DF2": 0.83, "optB88-vdW": 0.95, "HSE06-D3(BJ)": 0.7, "ωB97M-V": 0.88, "spread": "0.25 eV (28%)"}, "the_same_with_the_product_settled_to_a_lower_form_which_the_rates_do_not_use_eV": {"r²SCAN+rVV10": 0.74, "rev-vdW-DF2": 0.71, "optB88-vdW": 0.77, "HSE06-D3(BJ)": 0.55, "ωB97M-V": 0.73, "spread": "0.22 eV (30%)"}, "desorption_barrier_of_the_by_product_eV": {"r²SCAN+rVV10": 1.48, "rev-vdW-DF2": 1.35, "optB88-vdW": 1.51, "HSE06-D3(BJ)": 1.37, "ωB97M-V": 1.53, "spread": "0.18 eV (12%)"}, "vibrations": "calculated", "log10_prefactor_per_second_at_250_C": 10.8}, "log10_rate_of_the_fastest_reaction_per_site_per_second": {"r²SCAN+rVV10": [-9.8, -7.1, -5.3], "rev-vdW-DF2": [-9.8, -7.1, -5.3], "optB88-vdW": [-9.6, -7.0, -5.2], "HSE06-D3(BJ)": [-9.6, -6.9, -5.1], "ωB97M-V": [-13.1, -9.8, -7.5], "spread": [3.5, 2.9, 2.4]}, "other_reactions": [{"equation": "Ru(CO)₃(tmm·H)* + H₂ → RuH(CO)₃(tmm·H)* + H*, with that H on an atom that held the fragment", "r²SCAN+rVV10": {"top_eV": 1.11, "reaction_energy_eV": 0.1}, "notes_on_the_results": {"doubts": ["At 250 °C its product mostly falls back."]}}]}}, "comparison": {"about": "These are calculated steps on ideal slabs, and no forecast of whether or where a film grows, even where the methods agree. A rule that we built on such steps called 22 of 50 published cases of selective deposition rightly (44%), where always saying “no selectivity” gets 25. What follows comes from the same states as the rates above. The precursor's uptake is how often an empty site gains it for at least a second. Where the bound molecule stays that long, every collision is assumed to count, less any that a calculated saddle before that state turns back. Otherwise it's the collisions times the chance of its likeliest reaction that leaves its central atom there. It has a range where a product can fall back or carry that atom off, or where the whole molecule, if it ignored its neighbours, would fill most sites but leaves within a second, as the further step that uses that state up takes a second or no time. Where r²SCAN+rVV10 has a by-product leave within that second, its calculated exit is the further step, and gives no range.", "log10_of_the_precursor's_uptake_on_Cu(111)_over_that_on_SiOCH": {"r²SCAN+rVV10": [10.9, "8.8 to 10.2", "5.8 to 11.0"], "rev-vdW-DF2": [6.0, "2.7 to 7.3", "0.8 to 8.3"], "optB88-vdW": ["3.1 to 5.0", "0.7 to 5.3", "-1.4 to 6.6"], "spread": [7.8, 8.1, 7.2]}, "at_250_C": "By r²SCAN+rVV10, on Cu(111) the precursor is taken up by reacting (Ru(tmm)(CO)₃ → Ru(tmm)(CO)₂* + CO*), at very roughly 10^3 s⁻¹, or at about 10^4 s⁻¹ if the product of another path (Ru(tmm)(CO)₃ → Ru(CO)₃* + tmm*), which can fall back, is used up at once. On Cu(111) the top is approximate, so the rate is rough. On SiOCH the precursor is taken up by reacting (O–H* + Ru(tmm)(CO)₃ → O–Ru(CO)₃(tmm·H)*), at about 10^-6 s⁻¹. On SiOCH that reaction may have an easier way than the one that is given, so the rate may be too low. Its calculated uptake is at least tenfold faster on Cu(111) by r²SCAN+rVV10 and rev-vdW-DF2, but left undecided between the two by optB88-vdW."}, "run_times": {"about": "Measured hours of all the calculations that this pair draws on, most of which other records share. A card is a GPU.", "programs": ["dft", "dft", "PET-MAD-S 1.6.0", "dft-python", "simple-dftd3 1.7"], "r²SCAN+rVV10": {"core_hours": 796.59, "card_hours": 0.31}, "rev-vdW-DF2": {"core_hours": 66.03}, "optB88-vdW": {"core_hours": 57.66}, "HSE06-D3(BJ)": {"core_hours": 13.49, "card_hours": 0.05}, "ωB97M-V": {"core_hours": 41.84, "card_hours": 0.1}, "searches, and other runs": {"core_hours": 401.86, "card_hours": 0.18}}}